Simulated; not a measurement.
{"material": "amorphous SiO₂/largely crystalline HfO₂ with an oxide layer of 75% Al and 25% Sc", "family": "dipole layers between amorphous silica and largely crystalline hafnia", "design": {"dopant": "Sc", "codopant": "Al", "share": 75}, "added_cations_1e14_per_cm2": {"Al": 5.44, "Sc": 1.81}, "method": "Learned potentials made this structure. NEP89 quenched the two films, and PET-MAD relaxed them, and then, with every mass set to 25 u, melted the middle of the stack at 5000 K, held it at 3200 K for 4.5 ps, cooled it to 1400 K in 9 ps and then to 100 K, and relaxed it. r²SCAN at 500 eV (PAW, Γ point, dipole correction) then relaxed it for up to 12 steps, towards 0.12 eV/Å. Atoms tagged 0 stayed where the potentials put them, and those tagged 2 moved as one body. The undoped stacks' and crystalline oxides' values were calculated beforehand in the DFT code, with the same PAW files. A threshold shift is the vacuum step of a blank, which is the same stack with a layer of HfO₂, less this stack's.", "check_against_measurements": "This method missed its check: for six elements, differences between mean shifts were 0.32 V off, where 0.25 was allowed and predicting no change gives 0.44. That supports a large change's direction, and not its size. The other quantities are unchecked. Measured with Al alone, in other stacks: +40 mV for each 10¹⁴/cm² (Suarez-Segovia et al., IEEE Electron Device Letters), and +0.12 V for 0.56 nm of its oxide (Zheng et al., IEEE Transactions on Electron Devices, 2022). Measured with Sc alone, in other stacks: −0.05 V for a whole film of its oxide, with fixed charge taken out (Adachi et al., ECS Transactions 11(4), 157, 2007).", "limits": "There is no silicon channel, gate metal or fixed charge, and the layer was put at the interface by hand. The potentials have no explicit long-range electrostatics. PET-MAD's energies favour large dipoles more than r²SCAN's do, so it probably exaggerates differences between layers. The slab's free faces can set its gap. The melt's height is fixed by an assumed volume for each oxide, which the added thickness mostly repeats.", "note": "This is one small glass. Its step scatters from glass to glass by 0.6 to 1.2 V, depending on the layer, so only the mean of many is a prediction. A state's shares are as the DFT code divides it among the atoms, and another division would give other shares.", "zero_of_the_shifts": "The blank only adds HfO₂ to HfO₂, which should shift nothing, yet its vacuum step lies 0.26 ± 0.05 V from that of the stack with no layer, for an unknown cause. So the zero of these shifts is unsure by about that much, and those from the blank were mostly more negative than the measured ones.", "threshold_shift_of_all_cells_V": {"mean": 0.098, "standard_error": 0.076, "cells": 128, "mean_from_the_stack_with_no_layer": 0.363}, "r2SCAN": {"vacuum_step_hafnia_less_silica_eV": -1.111, "slab_gap_eV": 3.705, "highest_filled_state_shares": {"Si": 0.0, "O": 0.95, "Hf": 0.01, "Al": 0.03, "Sc": 0.0}, "lowest_empty_state_shares": {"Si": 0.0, "O": 0.39, "Hf": 0.6, "Al": 0.0, "Sc": 0.0}, "threshold_shift_V": -0.137, "largest_force_left_eV_per_angstrom": 0.109, "dopants": {"Al": {"effective_coordination_number": 4.28, "oxygen_bond_angstrom": 1.799, "share_of_its_oxygens_on_Si": 0.35, "share_of_its_oxygens_on_Hf": 0.6}, "Sc": {"effective_coordination_number": 4.47, "oxygen_bond_angstrom": 2.027, "share_of_its_oxygens_on_Si": 0.56, "share_of_its_oxygens_on_Hf": 0.56}}, "Si_O_Si_bridges": 40, "oxygens_on_one_Si": 15, "O_O_bonds": 0}, "structure_from_the_learned_potentials": {"cell_angstrom": [10.5, 10.5, 29.0], "elements": "Si O O O O O O Si O Si O O Si O Si Si O O O O O O O Si O Si Si Si O Si O O Si O Si O O O Si Si O O O O O O Si Si O O O O O O Si Si O O O O O Si Si O O O O Si O Si O Si Hf O O Hf O O Hf Hf Hf O O Hf O O Hf O O O O O O Hf Hf O O Hf O O O O O O O O Hf O O Hf O O Hf Hf O O Hf O O O O O O Hf O Hf O O O Hf O O O Hf Hf Hf Hf O O O O O Hf Hf O Al Sc O O O O O O O Al Al Al O O Al Sc Al O O", "tags": "11101010101011101001100101010110001111101001011000011100110100110100000121111222111222112121221211121112111222122122121122212111121221212121222211111111111111111111", "positions_angstrom": [[7.786, 5.506, 14.26], [2.255, 8.953, 12.007], [4.5, 4.432, 16.663], [4.388, 4.452, 6.351], [3.441, 7.21, 10.155], [7.135, 4.186, 6.283], [9.496, 1.726, 13.85], [8.097, 5.47, 6.659], [8.71, 4.254, 13.778], [2.338, 1.19, 6.095], [6.164, 0.954, 10.087], [5.652, 2.505, 7.728], [4.908, 7.794, 9.855], [7.736, 5.684, 10.598], [7.35, 6.963, 11.521], [0.326, 8.301, 8.72], [10.09, 9.911, 12.333], [5.387, 7.601, 8.328], [7.51, 8.94, 7.262], [5.937, 9.924, 12.403], [2.505, 3.507, 12.161], [2.685, 3.723, 8.063], [7.8, 0.941, 7.852], [9.735, 3.206, 14.522], [9.202, 10.196, 5.706], [5.24, 0.238, 11.233], [0.176, 9.542, 6.038], [2.293, 4.066, 13.701], [9.549, 5.746, 5.958], [2.871, 1.966, 11.753], [8.952, 0.216, 10.228], [5.148, 8.707, 6.066], [6.307, 1.23, 8.5], [0.181, 9.492, 7.652], [2.73, 8.629, 10.578], [1.937, 2.089, 17.885], [9.875, 8.268, 9.979], [3.554, 3.433, 14.462], [7.465, 4.708, 9.347], [5.132, 10.328, 6.323], [7.46, 6.478, 13.023], [1.743, 5.409, 6.123], [5.978, 4.854, 8.564], [9.267, 3.28, 16.104], [0.517, 6.892, 7.93], [3.096, 1.917, 10.09], [2.98, 7.107, 14.343], [0.481, 6.482, 6.356], [0.49, 7.967, 5.57], [2.345, 2.781, 5.637], [3.814, 0.568, 5.777], [4.354, 9.432, 10.329], [1.742, 8.867, 9.356], [0.807, 3.648, 14.309], [2.765, 4.144, 6.492], [6.256, 7.944, 6.998], [7.85, 3.174, 9.632], [5.867, 7.295, 10.988], [8.501, 5.274, 8.234], [4.385, 1.365, 12.001], [6.557, 0.323, 5.66], [7.849, 10.387, 6.591], [9.724, 0.109, 13.786], [8.053, 8.402, 11.494], [1.267, 0.123, 5.465], [0.694, 2.518, 9.333], [5.297, 0.058, 7.948], [2.272, 2.344, 8.808], [1.971, 1.234, 7.678], [5.749, 4.013, 7.174], [7.004, 6.656, 6.379], [9.251, 9.376, 11.039], [9.992, 2.15, 23.099], [4.456, 1.938, 17.83], [7.216, 3.869, 19.825], [0.538, 5.595, 19.338], [9.893, 0.379, 19.079], [3.595, 3.899, 23.526], [2.152, 7.398, 22.004], [4.743, 5.647, 23.092], [3.272, 3.735, 18.059], [6.235, 7.951, 15.49], [4.668, 6.575, 18.324], [9.991, 5.649, 23.108], [5.992, 5.648, 21.507], [6.034, 0.397, 23.474], [0.659, 2.094, 19.425], [1.858, 3.79, 19.911], [8.843, 7.4, 23.535], [4.679, 0.407, 19.765], [8.846, 0.406, 23.534], [1.922, 0.326, 19.867], [8.844, 3.898, 23.53], [4.741, 9.145, 23.098], [3.265, 0.354, 18.294], [0.742, 9.143, 21.523], [7.001, 5.374, 17.657], [8.431, 3.959, 17.793], [2.38, 5.702, 13.782], [0.786, 3.901, 23.472], [6.799, 7.401, 19.923], [4.651, 3.92, 19.51], [9.876, 3.606, 19.2], [3.27, 9.146, 21.71], [10.021, 7.422, 19.505], [1.698, 9.398, 17.55], [5.184, 9.365, 14.183], [8.522, 2.15, 21.71], [0.786, 0.399, 23.472], [7.408, 7.4, 22.001], [7.199, 0.459, 19.882], [3.594, 7.397, 23.525], [9.993, 9.149, 23.11], [6.001, 5.58, 19.411], [8.521, 9.152, 21.723], [3.266, 5.648, 21.709], [0.509, 9.058, 19.399], [0.749, 2.148, 21.517], [2.137, 5.453, 18.104], [4.241, 9.064, 18.106], [0.74, 5.652, 21.521], [3.273, 2.146, 21.716], [6.035, 3.904, 23.473], [5.896, 9.184, 19.376], [3.595, 0.396, 23.529], [2.847, 7.399, 17.742], [9.674, 8.529, 16.518], [7.25, 2.085, 17.896], [7.347, 9.333, 18.039], [7.409, 0.4, 22.006], [2.031, 7.55, 19.726], [8.52, 5.651, 21.72], [6.034, 7.394, 23.469], [7.787, 9.128, 15.965], [7.406, 3.901, 22.001], [5.807, 2.155, 19.408], [4.741, 2.148, 23.105], [8.638, 6.346, 15.361], [5.995, 2.154, 21.522], [9.737, 5.554, 17.753], [0.785, 7.4, 23.482], [5.995, 9.144, 21.516], [2.157, 3.897, 22.0], [2.158, 0.396, 22.002], [1.111, 7.145, 16.587], [5.119, 3.727, 15.143], [5.532, 6.299, 16.367], [3.605, 6.955, 15.887], [8.514, 0.528, 16.574], [0.571, 10.275, 14.693], [4.254, 7.668, 13.553], [6.153, 10.45, 15.687], [1.854, 1.006, 12.499], [6.385, 2.624, 15.183], [9.896, 6.75, 16.503], [7.024, 1.407, 16.112], [2.045, 9.986, 13.463], [8.43, 9.771, 14.216], [3.513, 10.252, 14.423], [8.248, 0.41, 18.351], [9.378, 1.909, 9.449], [0.865, 8.879, 15.902], [6.262, 5.15, 14.809], [1.816, 8.263, 14.456]]}, "structure_after_r2SCAN": {"cell_angstrom": [10.5, 10.5, 29.0], "elements": "Si O O O O O O Si O Si O O Si O Si Si O O O O O O O Si O Si Si Si O Si O O Si O Si O O O Si Si O O O O O O Si Si O O O O O O Si Si O O O O O Si Si O O O O Si O Si O Si Hf O O Hf O O Hf Hf Hf O O Hf O O Hf O O O O O O Hf Hf O O Hf O O O O O O O O Hf O O Hf O O Hf Hf O O Hf O O O O O O Hf O Hf O O O Hf O O O Hf Hf Hf Hf O O O O O Hf Hf O Al Sc O O O O O O O Al Al Al O O Al Sc Al O O", "tags": "11101010101011101001100101010110001111101001011000011100110100110100000121111222111222112121221211121112111222122122121122212111121221212121222211111111111111111111", "positions_angstrom": [[7.874, 5.182, 14.178], [2.309, 8.692, 12.027], [4.639, 3.965, 16.568], [4.388, 4.452, 6.351], [3.456, 7.102, 10.097], [7.135, 4.186, 6.283], [9.593, 1.407, 13.808], [8.097, 5.47, 6.659], [8.816, 3.946, 13.677], [2.338, 1.19, 6.095], [6.192, 0.874, 10.082], [5.652, 2.505, 7.728], [4.933, 7.688, 9.862], [7.778, 5.549, 10.606], [7.376, 6.806, 11.536], [0.326, 8.301, 8.72], [10.168, 9.681, 12.289], [5.387, 7.601, 8.328], [7.51, 8.94, 7.262], [5.987, 9.77, 12.372], [2.458, 3.279, 12.101], [2.685, 3.723, 8.063], [7.8, 0.941, 7.852], [9.814, 2.892, 14.458], [9.202, 10.196, 5.706], [5.294, 0.118, 11.222], [0.176, 9.542, 6.038], [2.348, 3.789, 13.655], [9.549, 5.746, 5.958], [2.896, 1.759, 11.711], [8.934, 0.145, 10.293], [5.148, 8.707, 6.066], [6.307, 1.23, 8.5], [0.181, 9.492, 7.652], [2.75, 8.502, 10.567], [2.073, 1.619, 17.804], [9.818, 8.21, 9.917], [3.643, 3.132, 14.336], [7.471, 4.649, 9.317], [5.132, 10.328, 6.323], [7.546, 6.256, 13.018], [1.743, 5.409, 6.123], [5.978, 4.854, 8.564], [9.319, 2.907, 16.021], [0.517, 6.892, 7.93], [3.094, 1.794, 10.049], [3.1, 6.786, 14.288], [0.481, 6.482, 6.356], [0.49, 7.967, 5.57], [2.345, 2.781, 5.637], [3.814, 0.568, 5.777], [4.378, 9.313, 10.339], [1.732, 8.834, 9.392], [0.88, 3.362, 14.299], [2.765, 4.144, 6.492], [6.256, 7.944, 6.998], [7.839, 3.099, 9.546], [5.893, 7.139, 10.975], [8.501, 5.274, 8.234], [4.43, 1.241, 11.969], [6.557, 0.323, 5.66], [7.849, 10.387, 6.591], [9.821, -0.207, 13.773], [8.064, 8.252, 11.513], [1.267, 0.123, 5.465], [0.69, 2.499, 9.344], [5.297, 0.058, 7.948], [2.272, 2.344, 8.808], [1.971, 1.234, 7.678], [5.749, 4.013, 7.174], [7.004, 6.656, 6.379], [9.232, 9.258, 11.036], [10.116, 1.665, 23.01], [4.596, 1.468, 17.744], [7.35, 3.409, 19.738], [0.681, 5.131, 19.25], [10.019, -0.086, 19.004], [3.718, 3.414, 23.437], [2.275, 6.912, 21.915], [4.866, 5.162, 23.003], [3.41, 3.264, 17.964], [6.326, 7.543, 15.42], [4.768, 6.084, 18.239], [10.114, 5.164, 23.019], [6.116, 5.163, 21.418], [6.158, -0.088, 23.384], [0.797, 1.622, 19.338], [2.001, 3.31, 19.821], [8.966, 6.915, 23.446], [4.812, -0.059, 19.681], [8.969, -0.079, 23.445], [2.055, -0.146, 19.786], [8.967, 3.413, 23.44], [4.864, 8.66, 23.009], [3.408, -0.114, 18.215], [0.865, 8.658, 21.434], [7.115, 4.931, 17.575], [8.548, 3.53, 17.752], [2.44, 5.418, 13.719], [0.909, 3.416, 23.383], [6.918, 6.928, 19.831], [4.783, 3.447, 19.416], [10.019, 3.137, 19.116], [3.393, 8.661, 21.621], [10.147, 6.958, 19.423], [1.831, 8.956, 17.486], [5.294, 9.058, 14.131], [8.645, 1.665, 21.621], [0.909, -0.086, 23.384], [7.531, 6.914, 21.912], [7.33, -0.008, 19.79], [3.717, 6.912, 23.436], [10.116, 8.664, 23.021], [6.112, 5.113, 19.32], [8.644, 8.666, 21.634], [3.39, 5.163, 21.62], [0.625, 8.594, 19.318], [0.872, 1.663, 21.428], [2.262, 4.979, 18.002], [4.374, 8.585, 18.045], [0.864, 5.167, 21.432], [3.396, 1.661, 21.627], [6.158, 3.419, 23.384], [6.039, 8.714, 19.288], [3.718, -0.09, 23.44], [2.962, 6.933, 17.658], [9.797, 8.12, 16.475], [7.372, 1.647, 17.811], [7.492, 8.874, 17.958], [7.532, -0.085, 21.917], [2.143, 7.061, 19.642], [8.643, 5.166, 21.631], [6.157, 6.909, 23.38], [7.906, 8.685, 15.889], [7.529, 3.416, 21.912], [5.931, 1.689, 19.32], [4.864, 1.662, 23.016], [8.717, 5.983, 15.325], [6.118, 1.669, 21.433], [9.858, 5.112, 17.687], [0.908, 6.915, 23.393], [6.118, 8.658, 21.427], [2.28, 3.412, 21.911], [2.281, -0.089, 21.913], [1.217, 6.716, 16.52], [5.233, 3.298, 15.025], [5.658, 5.866, 16.285], [3.739, 6.533, 15.807], [8.647, 0.101, 16.501], [0.668, 9.933, 14.667], [4.351, 7.375, 13.482], [6.278, 10.033, 15.669], [1.952, 0.734, 12.475], [6.478, 2.165, 15.056], [10.004, 6.334, 16.461], [7.166, 1.002, 16.031], [2.157, 9.724, 13.47], [8.536, 9.42, 14.169], [3.646, 9.964, 14.403], [8.379, -0.044, 18.267], [9.387, 1.84, 9.492], [0.972, 8.488, 15.865], [6.369, 4.739, 14.695], [1.964, 7.954, 14.458]]}, "run_times": ["melt and quench of 2 cells with the learned potential PET-MAD, 64 runs (164 atoms): 2,439 to 7,395 s each on 4 vCPUs (AMD EPYC, Intel Xeon).", "r²SCAN relaxation, 128 runs (164 atoms): 96 to 941 s each on 16 vCPUs (AMD EPYC, Intel Xeon).", "HSE06 single point, 4 runs (164 atoms): 360 to 808 s each on 16 vCPUs (AMD EPYC, Intel Xeon)."]}